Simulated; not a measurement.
{"formula": "Si", "space_group": "Fd-3m", "property": "the electronic and static permittivities, Born charges and optical vibrations at Γ", "method": {"name": "the dielectric response, starting from the crystal as relaxed in r²SCAN+rVV10", "program": "our DFT code", "run_in": "r²SCAN+rVV10", "as_run": ["Our DFT code calculated the response to a field by perturbation theory in r²SCAN, and the vibrations at Γ from displacements in r²SCAN+rVV10, for the relaxed crystal."], "by_quantity": ["birefringence: r²SCAN, of the electrons alone, at long wavelengths; in size", "electronic permittivity: r²SCAN", "refractive index: r²SCAN, of the electrons alone, at long wavelengths"], "in_general": "Perturbation theory gives the electronic permittivity and, except in most magnets, the Born charges. Where it can't take the ground state's functional, another stands in. Harmonic vibrations give the ions' part. Against measurements, r²SCAN's electronic permittivity was typically 5% off (HSE06's 2%), at worst 31% high or 66% low, and the top frequency 3%. Across 120 crystals, r²SCAN's static permittivity was typically 4% off below 20, and 21% above. Our DFT code gives the electrons' response and force constants. A repeat uses VASP. Our own scripts take slopes where runs give only forces or Berry phases, impose symmetry and sum rules, find the modes, and apply Gonze and Lee's formulas."}, "notes": ["Our DFT code calculated the response to a field by perturbation theory in r²SCAN, and the vibrations at Γ from displacements in r²SCAN+rVV10, for the relaxed crystal.", "The Born charges are zero by symmetry."], "structure": {"origin_choice": 2, "cell": {"a": 5.436}, "sites": [["Si", "8a", 0.125, 0.125, 0.125]], "relaxed_in": "r²SCAN+rVV10", "starting_structure": "a measured one from the Crystallography Open Database"}, "values": {"electronic_permittivity": "11.7 (in r²SCAN)", "static_permittivity": 11.7, "refractive_index": "3.42 (in r²SCAN)", "birefringence": "0 (in r²SCAN)", "lowest_optical_vibration_at_Γ_in_cm⁻¹": 521, "highest_vibration_at_Γ_without_the_longitudinal_shift_in_cm⁻¹": 521, "highest_vibration_at_Γ_with_the_longitudinal_shift_in_cm⁻¹": 521}, "notes_on_the_results": {"notes": ["Electronic permittivity ε∞, with the ions held: 11.70. Well below the gap and above the vibrations, the mean gives a refractive index of 3.420.", "No vibration is polar, so the static permittivity is the same.", "Optical vibrations at Γ in cm⁻¹: 521 (×3)."]}, "run_times": {"this_calculation": ["Our DFT code, r²SCAN+rVV10 finite-difference Γ-point phonons with their ground state (2 atoms, 7×7×7 k-mesh): 5 s on 4 vCPUs (Intel Xeon).", "Our DFT code, r²SCAN DFPT permittivity and Born charges with their ground state (2 atoms, 7×7×7 k-mesh, 8×8×8 k-mesh for the field's response in a reduced basis): 16 s on 4 vCPUs (Intel Xeon).", "Together these used 84 vCPU-seconds."]}}